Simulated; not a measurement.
{"formula": "PdTe2Se2", "space_group": "C2/m", "property": "plasma frequency and Fermi velocity", "method": {"name": "r²SCAN+rVV10", "program": "The DFT code and BoltzTraP2 26.3.1", "known_error": "In our tests on 28 metals, its plasma frequencies missed the measured ones by 13% in the median and were mostly too high, most of all in the magnets Fe and FeSn, at 1.7 and 2.6 times the measured."}, "notes": ["BoltzTraP2 interpolated the bands from 432 irreducible k-points. The sums over the Fermi surface are at 300 K, without spin–orbit coupling. The plasma frequency is Drude's, unscreened. All electrons are taken to have one mean free path λ, which isn't calculated. Correlations that make electrons heavier are left out."], "values": {"plasma_frequency_eV": 3.07, "rms_fermi_velocity_1e5_m_per_s": 5.18, "resistivity_times_mean_free_path_1e-16_ohm_m2": 28.8, "lowest_plasma_frequency_eV": 2.6, "highest_plasma_frequency_eV": 3.49, "resistivity_times_mean_free_path_along_best_axis_1e-16_ohm_m2": 21.7, "resistivity_times_mean_free_path_along_worst_axis_1e-16_ohm_m2": 39.5}, "structure": {"cell": {"a": 10.279, "b": 4.048, "c": 6.582, "beta": 96.79}, "sites": [["Pd", "2a", 0, 0, 0], ["Te", "4i", 0.3881, 0, 0.7686], ["Se", "4i", 0.145, 0, 0.7142]], "relaxed_in": "r²SCAN+rVV10", "starting_structure": "a calculated one from the Alexandria database"}, "ground_state": {"method": "r²SCAN+rVV10", "program": "dft", "energy_above_hull_meV_per_atom": 76, "magnetic_order": "none"}, "notes_on_the_results": {"notes": ["The plasma frequency is 3.49 eV at 2° from a, 3.05 along b and 2.60 at 2° from the normal to the ab plane, with a root mean square of 3.07. On their own k-mesh, these sums have 0.36 states per eV and atom at the Fermi level.", "The resistivity times λ is 21.7 × 10⁻¹⁶ Ω m² at 2° from a, 30.4 along b and 39.5 at 2° from the normal to the ab plane, with a harmonic mean of 28.8."]}, "run_times": {"this_property": ["r²SCAN+rVV10 single point with band energies, 3 runs (5 atoms, 360 k-points): from 6 s (bands at 164 k-points) to 12 s (bands at 432 k-points) on 16 vCPUs, summing to 27 s.", "BoltzTraP2, band interpolation and Boltzmann transport, 2 runs (5 atoms, 4 bands): 3 s (164 irreducible k-points) and 4 s (432 irreducible k-points) on 4 vCPUs (AMD EPYC).", "Together these used 7.7 vCPU-minutes."]}}